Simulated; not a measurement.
{"formula": "CaSn3O(PO4)3", "space_group": "P2_1/m", "property": "band gap", "method": {"name": "HSE06, without phonons or spin–orbit coupling, but for the values that name the coupling", "program": "dft", "known_error": "In our tests HSE06 closed several narrow gaps, of up to 0.3 eV, and an optical one of 0.75 eV. A zero can also be false where the real crystal has a lower symmetry."}, "notes": ["The calculation keeps the crystal's symmetry, so it could miss a gap that needs orbitals or charges to order, or atoms to pair."], "structure": {"cell": {"a": 7.671, "b": 6.722, "c": 11.029, "beta": 99.31}, "sites": [["Ca", "2e", 0.3449, 0.25, 0.7932], ["Sn", "2a", 0, 0, 0], ["Sn", "2e", 0.328, 0.25, 0.2441], ["Sn", "2e", 0.7415, 0.25, 0.4586], ["P", "2e", 0.1885, 0.25, 0.5169], ["P", "2e", 0.6629, 0.25, 0.0908], ["P", "2e", 0.7629, 0.25, 0.7558], ["O", "2e", 0.0086, 0.25, 0.4357], ["O", "2e", 0.1354, 0.25, 0.0967], ["O", "2e", 0.3242, 0.25, 0.423], ["O", "2e", 0.5244, 0.25, 0.9787], ["O", "2e", 0.5771, 0.25, 0.2114], ["O", "2e", 0.8726, 0.25, 0.655], ["O", "2e", 0.8997, 0.25, 0.8805], ["O", "4f", 0.2194, 0.5587, 0.8969], ["O", "4f", 0.2292, 0.0723, 0.604], ["O", "4f", 0.3592, 0.5673, 0.2431]], "relaxed_in": "r²SCAN", "starting_structure": "a calculated one from the Materials Project"}, "values": {"band_gap_eV": 0.0, "band_gap_with_spin_orbit_eV": 0.0}, "ground_state": {"method": "r²SCAN", "program": "dft", "energy_above_hull_meV_per_atom": 132, "band_gap_eV": 0.0, "band_gap_with_spin_orbit_eV": 0.0, "magnetic_order": "none"}, "notes_on_the_results": {"notes": ["When HSE06 is made self-consistent with spin–orbit coupling, there is still no gap.", "The remaining notes are on the crystal's structure and ground state.", "The ground state's Fermi level lies about 2.2 eV above a gap of about 0.5 eV, with 6 electrons between them for every 40 atoms, and about 0.5 eV below a gap of about 0.4 eV, with 2 holes between them for every 40 atoms."]}, "run_times": {"this_property": ["HSE06 single point with band energies (40 atoms, 36 k-points, bands at 7 k-points): 85 s on 32 vCPUs (Intel Xeon).", "r²SCAN+SOC single point with band energies (40 atoms, 48 k-points, with a search for the band edges over many further k-points): 80 s on 16 vCPUs (Intel Xeon).", "HSE06+SOC single point with band energies (40 atoms, 36 k-points, bands at 2 k-points): 48 min on 8 vCPUs (Intel Xeon).", "Together these used 7.5 vCPU-hours."]}}